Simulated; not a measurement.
{"formula": "CsAuI3", "space_group": "I4/mmm", "property": "each d shell's own U and V, and the gap and moments with them", "method": {"name": "linear response for U and V in r²SCAN, starting from the crystal as relaxed in r²SCAN+rVV10", "program": "dft", "settings": {"element": "Au"}, "run_in": "r²SCAN+U+V", "as_run": ["The DFT code calculated U and V by linear response in r²SCAN, without spin and with no atom moved, and repeated that until they were self-consistent."], "by_quantity": ["band gap: r²SCAN with its own U and V"], "in_general": "U, the repulsion within a d shell, and V, that with the ligands' p shells, come from their occupations' response to shifted levels, self-consistently in r²SCAN, on the ground state's structure and magnetic order. A U belongs to its functional and orbitals, here the 2+ ions'. Gaps missed measured ones by 0.4 eV on average in chlorides, bromides and chalcogenides, and 1 in oxides. MnF₂'s is over 3 eV too narrow. The DFT code calculates the states, their responses and each U and V. Our own scripts take means, gaps and orbitals' shares from its outputs, and the middle of any V that it gives only as a range.", "caveats": ["U and V are calculated, but the orbitals on which they act were chosen here partly for giving gaps nearer to some measured ones, perhaps including this crystal's."]}, "notes": ["The DFT code calculated U and V by linear response in r²SCAN, without spin and with no atom moved, and repeated that until they were self-consistent."], "values": {"mean_U_by_linear_response_in_r²SCAN_in_eV": 6.72, "mean_V_to_the_ligands_by_linear_response_in_r²SCAN_in_eV": 0.02, "band_gap_by_r²SCAN+U+V_in_eV": 0.28, "band_gap_by_r²SCAN+U_with_its_own_U_and_no_V_in_eV": 0.24, "largest_moment_of_an_atom_by_r²SCAN+U+V_in_μB": 0}, "structure": {"cell": {"a": 8.216, "c": 11.992}, "sites": [["Cs", "4d", 0, 0.5, 0.25], ["Au", "2a", 0, 0, 0], ["Au", "2b", 0, 0, 0.5], ["I", "4e", 0, 0, 0.2183], ["I", "8h", 0.2689, 0.2689, 0]], "relaxed_in": "r²SCAN+rVV10", "starting_structure": "a measured one from the Crystallography Open Database"}, "notes_on_the_results": {"notes": ["U: Au2 6.72 eV. V: Au–I 0.00 eV at 2.68 Å and 0.06 eV at 3.38 Å.", "The d shell is full on Au1, which gets no U, since a full shell barely responds. Where the same element also has open shells, the full ones' bonds keep a V, of −0.69 to 0.14 eV.", "Raising the d levels of one Au atom drives electrons out of its shell at 0.0880 per eV with the potential held, and at 0.0546 once the other electrons have responded. U is roughly the difference of those two rates' reciprocals.", "Occupations of the natural d orbitals, out of 1: Au2, 9.59 electrons, 0.99 × 4, 0.85 of each spin; Au1, 9.61 electrons, 0.99 × 3, 0.95, 0.89 of each spin.", "Band gap: U and V give 0.28 eV, the same U alone gives 0.24 eV, and plain r²SCAN gives 0.48 eV. A U lowers any orbital that bonding has more than half filled, even a formally empty one, and so can narrow a gap.", "Within 0.3 eV of the k-mesh's band edges, the valence band is 64% I p and 23% Au d, and the conduction band 81% I p and 15% Au d. Here d is counted on the 2+ ions' orbitals."]}, "run_times": {"this_calculation": ["r²SCAN+U+V self-consistent Hubbard parameters by DFPT with ground states and bands (10 atoms, 2×2×2 k-mesh, 1×1×1 q-mesh): 2.1 min on 16 vCPUs (AMD EPYC)."]}}